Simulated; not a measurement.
{"formula": "Na2NiHfO4", "space_group": "P2/m", "property": "effective masses", "method": {"name": "r²SCAN+U without spin–orbit coupling or phonons, as the bare bands' conductivity masses, averaged over each edge's carriers at 300 K", "program": "The DFT code and BoltzTraP2 26.3.1"}, "notes": ["A carrier's mass is the harmonic mean over directions.", "The distance to the next band is the least at one k-point, among the states within 0.1 eV of the edge.", "The moments are held in their order, which a real crystal may have lost at 300 K. Another order, even of nearly the same energy, can halve or double a heavy mass.", "Values are capped at 50 mₑ. A heavier mass is only rough, and the interpolation's noise can make it far too light.", "These masses can depend strongly on the U, and with the same U two codes differed by a quarter in one of our tests. Real carriers in such a crystal may hop as small polarons, which are left out.", "The remaining notes are on the crystal's structure and ground state.", "In our tests on oxides of divalent Mn or Ni, the gap in r²SCAN with a U was mostly too narrow, by up to 1.8 eV.", "r²SCAN+U can choose the wrong magnetic order, or give one to a crystal that really has none."], "caution": "Some of these results are doubtful; see the notes after them.", "values": {"electron_mass_mₑ": 12, "electron_masses_by_direction_mₑ": {"along b": 6.7, "along c": 12, "normal to the bc plane": "over 50"}, "electron_density_of_states_mass_mₑ": 9.4, "effective_density_of_conduction_states_at_300_K_per_cm3": 7.2e+20, "distance_to_the_next_conduction_band_of_its_spin_eV": 0.01, "hole_mass_mₑ": 2.4, "hole_masses_by_direction_mₑ": {"along b": 0.8, "along a": "over 50", "normal to the ab plane": "over 50"}, "hole_density_of_states_mass_mₑ": 6.9, "effective_density_of_valence_states_at_300_K_per_cm3": 4.5e+20, "distance_to_the_next_valence_band_of_its_spin_eV": 0.43}, "structure": {"cell": {"a": 5.322, "b": 3.15, "c": 5.709, "beta": 108.62}, "sites": [["Na", "1a", 0, 0, 0], ["Na", "1e", 0.5, 0.5, 0], ["Ni", "1f", 0, 0.5, 0.5], ["Hf", "1g", 0.5, 0, 0.5], ["O", "2m", 0.2408, 0, 0.7046], ["O", "2n", 0.2744, 0.5, 0.2889]], "relaxed_in": "r²SCAN+U (U = 2.4 eV on Ni)", "starting_structure": "a calculated one from the Alexandria database"}, "ground_state": {"method": "r²SCAN+U", "program": "dft", "energy_above_hull_meV_per_atom": 40, "magnetic_order": "antiferromagnetic"}, "notes_on_the_results": {"notes": ["Electrons: 6.71 mₑ along b, 12.5 along c and 71 normal to the bc plane, with a harmonic mean of 12.3. Their density-of-states mass, with all bands and valleys, is 9.40 mₑ. At the edge's own wavevector, the next band of its spin lies 0.14 eV higher. Among the states within 0.1 eV of the edge, that vertical distance falls to about 0.01 eV.", "Holes: 0.80 mₑ along b, 77 along a and 1200 normal to the ab plane, with a harmonic mean of 2.37. Their density-of-states mass, with all bands and valleys, is 6.85 mₑ. At the edge's own wavevector, the next band of its spin lies 0.54 eV lower. Among the states within 0.1 eV of the edge, that vertical distance falls to about 0.43 eV.", "The magnetic cell is twice as large as the crystal's primitive cell. That folds the bands, so the next band can be the same one, brought from another wavevector."], "on_the_method": {"known_error": "We have no test on magnets or on bands as narrow as its electrons', whose masses depend strongly on the functional and the U, and whose real carriers often hop as small polarons."}}, "run_times": {"this_property": ["r²SCAN+U single point with band energies, 5 runs (16 atoms, 210 k-points, spin-polarised): from 19 s (bands at 256 k-points) to 58 s (bands at 320 k-points) on 16 vCPUs, summing to 2.8 min.", "BoltzTraP2, band interpolation and Boltzmann transport (16 atoms, 12 bands, 551 irreducible k-points): 11 s on 4 vCPUs (AMD EPYC).", "Together these used 45 vCPU-minutes."]}}